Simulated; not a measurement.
{"formula": "CaCrO(PO4)", "space_group": "C2/c", "property": "lattice thermal conductivity", "of": {"temperature_K": 300}, "method": {"name": "the phonons' Boltzmann equation with three-phonon, four-phonon and isotope scattering but none by spins, and wave-like tunnelling between branches, on forces from r²SCAN+U", "program": "The DFT code, phono3py 4.13 and FourPhonon 1.3, with our own scripts for the force constants", "known_error": "In our test of r²SCAN near 300 K on 44 crystals that are bonded in three dimensions, it lay typically 13% above single crystals' measured values and 50% above polycrystals', and one in ten was off by a factor of 2. None of those was a metal or a magnet, or held hydrogen."}, "notes": ["The crystal is taken as perfectly ordered, and any mixing of its elements on one kind of site, as in a solid solution, would usually lower the conductivity, and greatly if their masses differ widely.", "The conductivity is a mean over directions, for the perfect lattice as it is at 0 K, whether or not that survives to this temperature.", "The force constants were fitted to the forces in 46 randomly displaced supercells, with Born charges found by perturbation theory with PBEsol+U, on the crystal as relaxed in that, with a U of 2.8 eV on Cr.", "The forces are those of the antiferromagnetic state that was calculated, at 0 K. Heat that the spins carry is left out, and so is their scattering of phonons. That scattering would lower the lattice's part, above all where the spins are disordered. In our test at 300 K, MnF₂, MnO and MnTe, and NiO and Fe₂O₃ with a U, came out at 0.7 to 1.4 times their measured conductivities, but Cr₂O₃ at 3.4 times.", "The strongest bonds set the cubic forces' share, which says little of a loosely held atom.", "The carriers' medians are weighted by the heat that each mode carries, and that of the free path needn't be the product of the other two. These medians follow whichever modes still carry the heat, so more scattering can raise them.", "Branches are counted from the lowest at each wavevector.", "The phonons' mesh has 490 wavevectors, and a listed mode's share of the heat is that of all its equivalent wavevectors together. The modes nearest Γ also stand for the longer waves that the mesh misses, so their shares, and those of the lowest frequencies, depend on the mesh.", "Tunnelling between branches is in the conductivity, and is left out of the shares of the heat and of the medians.", "An element's sites are numbered in the order in which the structure lists them.", "The heat capacity and the diffusivity too are the vibrations' alone.", "Wavevectors q are in the reciprocal axes of the conventional cell.", "The remaining notes are on the crystal's structure and ground state.", "In our tests on oxides, the gap in r²SCAN with a U missed measured ones by 0.5 eV on average, and was about as often too wide as too narrow.", "r²SCAN+U can choose the wrong magnetic order, or give one to a crystal that really has none."], "structure": {"cell": {"a": 6.556, "b": 8.622, "c": 6.942, "beta": 113.75}, "sites": [["Ca", "4e", 0, 0.3284, 0.25], ["Cr", "4a", 0, 0, 0], ["P", "4e", 0, 0.6813, 0.25], ["O", "4e", 0, 0.0785, 0.25], ["O", "8f", 0.1035, 0.2164, 0.6292], ["O", "8f", 0.1741, 0.4265, 0.9106]], "relaxed_in": "r²SCAN+U (U = 1 eV on Cr)", "starting_structure": "a calculated one from the Alexandria database"}, "values": {"conductivity_W_per_m_K": 3.9, "conductivity_by_axis_W_per_m_K": {"a": 3.7, "b": 3.9, "c": 3.6}, "principal_conductivities_W_per_m_K": [3.4, 3.9, 4.4], "isotopically_pure_conductivity_W_per_m_K": 3.9, "conductivity_in_100_nm_grains_W_per_m_K": 3.1, "conductivity_by_axis_within_one_100_nm_grain_W_per_m_K": {"a": 2.9, "b": 3.3, "c": 3.1}, "frequency_below_which_heat_is_carried_in_100_nm_grains_cm-1": {"50%": 137, "90%": 528}, "percent_of_heat_by_the_lowest_three_branches_in_100_nm_grains": 41, "lattice_thermal_diffusivity_mm2_per_s": 1.6, "isochoric_heat_capacity_MJ_per_m3_K": 2.5, "heat_carriers": {"median_free_path_nm": 8.1, "median_speed_km_per_s": 3.6, "median_lifetime_ps": 2.1, "percent_of_heat_capacity_that_carries_half_the_heat": 1.3}, "frequency_below_which_heat_is_carried_cm-1": {"50%": 107, "90%": 410}, "percent_of_heat_by_frequency_cm-1": {"0 to 100": 48, "100 to 200": 24, "200 to 300": 11, "300 to 400": 6, "400 to 500": 2, "500 to 600": 2, "600 to 700": 1, "700 to 800": 5, "over 800": 1}, "percent_of_heat_by_branch": {"1": 16, "2": 20, "3": 17, "4": 6, "5": 7, "6": 3, "7 to 48": 32}, "modes_that_carry_the_most_heat": [{"branch": 2, "at": "q = (0, 0, 1/7)", "equivalent_wavevectors": 2, "frequency_cm-1": 34, "speed_km_per_s": 5.4, "lifetime_ps": 33, "percent_of_heat": 4.6}, {"branch": 3, "at": "q = (0, 1/5, 0)", "equivalent_wavevectors": 2, "frequency_cm-1": 70, "speed_km_per_s": 9.0, "lifetime_ps": 9.4, "percent_of_heat": 4.0}, {"branch": 2, "at": "q = (0, 1/5, 0)", "equivalent_wavevectors": 2, "frequency_cm-1": 35, "speed_km_per_s": 4.4, "lifetime_ps": 30, "percent_of_heat": 3.2}, {"branch": 1, "at": "q = (1/7, 0, 0)", "equivalent_wavevectors": 2, "frequency_cm-1": 28, "speed_km_per_s": 3.5, "lifetime_ps": 47, "percent_of_heat": 2.9}, {"branch": 3, "at": "q = (1/7, 0, −1/7)", "equivalent_wavevectors": 2, "frequency_cm-1": 57, "speed_km_per_s": 6.5, "lifetime_ps": 12, "percent_of_heat": 2.5}, {"branch": 2, "at": "q = (1/7, 0, 0)", "equivalent_wavevectors": 2, "frequency_cm-1": 34, "speed_km_per_s": 4.4, "lifetime_ps": 25, "percent_of_heat": 2.4}, {"branch": 1, "at": "q = (0, 0, 1/7)", "equivalent_wavevectors": 2, "frequency_cm-1": 26, "speed_km_per_s": 4.3, "lifetime_ps": 21, "percent_of_heat": 1.8}, {"branch": 3, "at": "q = (0, 0, 1/7)", "equivalent_wavevectors": 2, "frequency_cm-1": 56, "speed_km_per_s": 7.1, "lifetime_ps": 7.7, "percent_of_heat": 1.8}], "heat_capacity_weighted_anharmonic_linewidth_percent_of_frequency": 3.2, "cubic_forces_at_classical_thermal_displacements_percent_of_harmonic": 13, "four_phonon_percent_of_heat_carrying_phonons_scattering": 13, "tunnelling_percent_of_conductivity": 13}, "ground_state": {"method": "r²SCAN+U", "program": "dft", "energy_above_hull_meV_per_atom": 65, "magnetic_order": "antiferromagnetic"}, "notes_on_the_results": {"notes": ["The direction of the lowest principal value lies 30° from c.", "The conductivity would be 17% higher without four-phonon scattering, and unchanged in the relaxation-time approximation.", "Our own correction for the longest sound waves, which phono3py's mesh samples poorly, gives 12% of the conductivity.", "The grains' walls are taken to scatter every phonon. The conductivity in grains includes 0.51 W/(m K) of tunnelling, which was calculated again with the walls' scattering added to the modes' widths. The values by axis within one grain include tunnelling.", "Tunnelling isn't calculated again for the mean values without four-phonon scattering and with one isotope of each element, but is held at 0.51 W/(m K).", "By the fitted force constants, the lowest optical mode at Γ is 74 cm⁻¹, with 79% of its kinetic energy on Ca and 19% on O (13% on O3); and the lowest mode of the waves that double the cell, at q = (1/2, 1/2, 0), is 71 cm⁻¹, moving the atoms mostly along c, with 75% of its kinetic energy on Ca and 13% on O. A mode can be low because its atoms are heavy, so these shares needn't show which atom is held most loosely.", "A separate calculation of its harmonic spectrum, by frozen waves, found no imaginary mode at its own wavevectors."]}, "run_times": {"this_property": ["Drawing of randomly displaced supercells: 3 s on 4 vCPUs (AMD EPYC).", "r²SCAN+U single point, 50 runs (spin-polarised): from 22 s (96 atoms, 4 k-points) to 2.3 min (160 atoms, 4 k-points) on 16 vCPUs, summing to 52 min.", "PBEsol+U single point (32 atoms, 24 k-points, spin-polarised): 12 s on 4 vCPUs (AMD EPYC).", "PBEsol+U single point (32 atoms, 120 k-points, spin-polarised): 35 s on 16 vCPUs (Intel Xeon).", "PBEsol+U relaxation (32 atoms, 24 k-points, spin-polarised, 5 steps): 16 s on 16 vCPUs (Intel Xeon).", "PBEsol+U single point with band energies, 2 runs (32 atoms, 120 k-points, spin-polarised): 41 s (bands at 17 k-points) and 80 s (bands at 77 k-points) on 16 vCPUs (Intel Xeon).", "PBEsol+U DFPT permittivity and Born charges with their ground state (32 atoms, 48 k-points, further k-points of its own for the field's response, spin-polarised): 3.4 min on 16 vCPUs (Intel Xeon).", "phono3py and FourPhonon, phonon Boltzmann transport with three-phonon scattering and randomly sampled four-phonon processes, after a fit of force constants to given forces (16 atoms, 490 three-phonon q-points): 7.5 min on 16 vCPUs (AMD EPYC).", "Together these used 18 vCPU-hours."]}}